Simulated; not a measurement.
{"formula": "Hf2Co3Ga4", "space_group": "Fmmm", "property": "magnetic ground state among collinear orders", "method": {"name": "r²SCAN", "program": "dft", "known_error": "On metals of V to Ni other than oxides and halides in our tests, it told rightly whether a magnet has a net moment or is an antiferromagnet in 82 of 96, made strong magnets' net moments 14% too large on average, and gave moments to 13 of 22 that have no magnetic order. Its competing phases and elements may have used any of our builds. Put on one zero, their energies agreed within 0.13 meV per atom in nine of ten, but about one magnetic run in fifty ended in another state."}, "notes": ["The moments are spins alone, and a site's is that within a sphere whose radius is about 0.4 of its atom's shortest bond.", "A label such as Co1 counts that element's sites, in the structure's order.", "The values with spin–orbit coupling rest on a further run, with no atom moved and the spins started along c. All the others leave it out.", "r²SCAN puts the magnetic metals Cr, Fe and Co too low in energy beside many of their compounds, so one that has been made can seem unstable, most of all where that element is among its competing phases.", "Plain r²SCAN's moments in the antiferromagnetic metals that we tested were about right where the measured ones are large, but 1 to 2 μB too high where those are about 2 μB or less. Plain r²SCAN also gives moments, small or large, to many metals that have no magnetic order."], "caution": "Some of these results are doubtful; see the notes after them.", "values": {"magnetic_order": "antiferromagnetic", "kind_of_order_is_decided_in_this_method": true, "net_moment_μB_per_formula_unit": 0.0, "site_moments_μB": {"Co1": [0.92, -0.92], "Co2": [0.72, -0.72, 0.52, -0.52, 0.0]}, "with_spin_orbit": {"sizes_of_spin_moments_μB": {"Co": {"from": 0.0, "to": 0.89}}}, "without_it_on_the_same_k_points": {"sizes_of_spin_moments_μB": {"Co": {"from": 0.0, "to": 0.91}}}, "list_of_orders": [{"order": "the ground state's order (spins opposed in 2/3 of the Co1–Co2 pairs at 2.49 Å, 3/4 of the Co1–Co1 pairs at 4.99 Å, half at 5.02 Å and 1/4 at 6.51 Å)", "energy_meV_per_magnetic_atom": -3.7}, {"order": "spins opposed in all of the Co1–Co1 pairs at 4.99 Å, none at 5.02 Å and none at 6.51 Å (0.8 μB on only 1/3 of the Co)", "energy_meV_per_magnetic_atom": -2.9}, {"order": "spins opposed in all of the Co1–Co2 pairs at 2.49 Å, half of the Co1–Co1 pairs at 4.99 Å, all at 5.02 Å and half at 6.51 Å (0.3 to 0.7 μB on only 2/3 of the Co)", "energy_meV_per_magnetic_atom": -1.9}, {"order": "parallel spins (0.2 μB on only 1/3 of the Co)", "energy_meV_per_magnetic_atom": 0}]}, "structure": {"cell": {"a": 5.031, "b": 8.615, "c": 12.047}, "sites": [["Hf", "8i", 0, 0, 0.3794], ["Co", "4a", 0, 0, 0], ["Co", "8e", 0.25, 0.25, 0], ["Ga", "16m", 0, 0.1652, 0.1633]], "relaxed_in": "r²SCAN", "starting_structure": "a calculated one from the Alexandria database"}, "ground_state": {"method": "r²SCAN", "program": "dft", "energy_above_hull_meV_per_atom": 113}, "notes_on_the_results": {"notes": ["By their coarse meshes of k-points, the list's energies can be several meV off.", "Spins are opposed in 2/3 of the Co1–Co2 pairs at 2.49 Å and in all of the Co2–Co2 pairs at 2.52 Å.", "This is the lowest state found from eight collinear starts. The list's distances and energies, per magnetic atom, are from rougher runs with fewer k-points, on the structure relaxed from parallel spins. With the two compared states relaxed and with the full k-points, this state lies 6.7 meV per magnetic atom below parallel spins. The list leaves out further states, from +1.3 up. The atoms that count as magnetic here are 5/6 of the Co.", "In its magnetic order, a distortion shifts atoms by up to 0.02 Å, which is averaged out in the structure that is given."]}}